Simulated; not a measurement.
{"formula": "SrCaGe2N4", "space_group": "I-4", "property": "refractive index and optical absorption", "method": {"name": "r²SCAN by independent particles, moved to HSE06's gap, without excitons, local fields, phonons or spin–orbit coupling", "program": "dft", "known_error": "In our tests on 54 crystals with direct gaps over 1.2 eV, it missed the refractive index measured below the gap by 3% on average, while Abbe numbers were about a quarter too high, and absorption near the edge was often only half the measured."}, "notes": ["The onsets share the error of HSE06's gap. In our tests on 150 semiconductors to which it gave 1 to 4 eV, HSE06 missed the measured gap by 0.3 eV on average, and was up to about 1 eV too narrow in ionic ones.", "The remaining notes are on the crystal's structure and ground state.", "The gap in r²SCAN is typically 20 to 30% too narrow, by our tests."], "values": {"refractive_index_at_long_wavelengths": 2.23, "electronic_permittivity": 4.97, "refractive_index_at_589_nm": 2.3, "refractive_index_at_589_nm_by_polarisation": {"across c": 2.33, "along c": 2.23}, "birefringence_at_long_wavelengths": 0.099, "birefringence_at_589_nm": 0.1, "abbe_number": 25, "onset_of_direct_absorption_at_1_per_μm_eV": 3.95, "onset_above_band_gap_eV": 0.07, "onset_of_direct_absorption_at_10_per_μm_eV": 5.06, "direct_absorption_at_589_nm_per_μm": 0, "efficiency_of_an_ideal_solar_cell_0.5_μm_thick_by_direct_absorption_percent": 0.1}, "structure": {"cell": {"a": 5.532, "c": 7.189}, "sites": [["Sr", "2a", 0, 0, 0], ["Ca", "2c", 0, 0.5, 0.25], ["Ge", "2b", 0, 0, 0.5], ["Ge", "2d", 0, 0.5, 0.75], ["N", "8g", 0.1602, 0.2419, 0.6326]], "relaxed_in": "r²SCAN", "starting_structure": "a calculated one from the Open Quantum Materials Database"}, "ground_state": {"method": "r²SCAN", "program": "dft", "energy_above_hull_meV_per_atom": 27, "magnetic_order": "none"}, "notes_on_the_results": {"notes": ["Every transition is moved up by 0.68 eV, which makes the least direct gap 3.88 eV, as in HSE06. That is also its band gap.", "The transition across r²SCAN's least direct gap, at Γ, is allowed: its Kane energy 2|p|²/m is 2.94 eV, as a mean over polarisations (0.00 across c and 8.8 along c).", "Some polarisation reaches 1 per μm at 3.89 eV, and at 4.35 eV all of them do, a spread of 0.47 eV. By axis, it is first reached at 4.35 eV across c and 3.89 eV along c.", "Up to 11 eV, the mean ε₂, smoothed, has peaks of 7.8 at 6.3 eV and 6.3 at 9.2 eV."]}, "run_times": {"this_property": ["HSE06 single point (8 atoms, 4×4×4 k-mesh): 8 s on 16 vCPUs (AMD EPYC).", "r²SCAN single point with independent-particle optics, 2 runs (8 atoms, 144 k-points): 13 s (1 k-point for the optics, 24 empty bands) and 2.3 min (35 empty bands) on 4 vCPUs (AMD EPYC).", "Together these used 12 vCPU-minutes."]}}